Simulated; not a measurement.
{"formula": "Mn(SO4)2", "space_group": "C2/m", "property": "magnetic ground state among collinear orders", "method": {"name": "r²SCAN+U+rVV10 (U = 1.7 eV on Mn)", "program": "dft", "known_error": "On oxides and halides with a U in our tests, it told rightly whether a magnet has a net moment or is an antiferromagnet in 158 of 184, missed measured ordered moments by 0.3 μB on average, and gave an order to 10 of 11 that really have none. Its competing phases and elements may have used one too. Put on one zero, their energies agreed within 0.13 meV per atom in nine of ten, but about one magnetic run in fifty ended in another state."}, "notes": ["The moments are spins alone, and a site's is that within a sphere whose radius is about 0.4 of its atom's shortest bond.", "In our tests on oxides, the gap in r²SCAN with a U missed measured ones by 0.5 eV on average, and was about as often too wide as too narrow."], "caution": "Some of these results are doubtful; see the notes after them.", "structure": {"cell": {"a": 9.196, "b": 6.656, "c": 4.486, "beta": 98.91}, "sites": [["Mn", "2a", 0, 0, 0], ["S", "4i", 0.1954, 0, 0.6547], ["O", "4i", 0.1641, 0, 0.3171], ["O", "4i", 0.3498, 0, 0.7463], ["O", "8j", 0.1126, 0.1724, 0.777]], "relaxed_in": "r²SCAN+U+rVV10 (U = 1.7 eV on Mn)", "starting_structure": "a calculated one from the Alexandria database"}, "values": {"magnetic_order": "antiferromagnetic", "kind_of_order_is_decided_in_this_method": true, "net_moment_μB_per_formula_unit": 0.0, "site_moments_μB": {"Mn": [2.75, -2.75]}, "list_of_orders": [{"order": "the ground state's order (spins opposed in all of the Mn–Mn pairs at 4.49 Å and none at 5.68 Å)", "energy_meV_per_magnetic_atom": -2.1}, {"order": "spins opposed in all of the Mn–Mn pairs at 4.49 Å and half at 5.68 Å", "energy_meV_per_magnetic_atom": -2.1}, {"order": "spins opposed in all of the Mn–Mn pairs at 4.49 Å and all at 5.68 Å", "energy_meV_per_magnetic_atom": -2.0}, {"order": "spins opposed in none of the Mn–Mn pairs at 4.49 Å and all at 5.68 Å", "energy_meV_per_magnetic_atom": -0.1}, {"order": "parallel spins", "energy_meV_per_magnetic_atom": 0}]}, "ground_state": {"method": "r²SCAN+U+rVV10", "program": "dft", "energy_above_hull_meV_per_atom": 63}, "notes_on_the_results": {"notes": ["By their coarse meshes of k-points, the list's energies can be several meV off.", "The crystal's relaxation moved far from the starting structure.", "Spins are opposed in all of the Mn–Mn pairs at 4.49 Å and in none at 5.68 Å. The spins form alternating (001) layers, 4.4 Å apart.", "This is the lowest state found from 11 collinear starts. The list's distances and energies, per Mn, are from rougher runs with fewer k-points, on the structure relaxed from parallel spins. With the two compared states relaxed and with the full k-points, this state lies 2.2 meV per Mn below parallel spins. The list leaves out further states, from −0.1 up."]}}